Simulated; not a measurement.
{"formula": "Ba3CaSi2", "space_group": "Ibam", "property": "point defect", "of": {"defect": "interstitial Ca"}, "method": {"name": "r²SCAN supercell at one k-point, searched from several starting structures in PBEsol, corrected for its size, and set against HSE06's band edges", "program": "VASP 6.6.1, with our DFT code for the band edges and the permittivity, and pydefect 0.10.1 for the correction"}, "notes": ["Only its likeliest places were calculated, so a lower one may have been missed. Only the nearest neighbours are listed, so longer bonds may be left out."], "caution": "Some of these results are doubtful; see the notes after them.", "structure": {"cell": {"a": 7.693, "b": 16.066, "c": 7.276}, "sites": [["Ba", "4a", 0, 0, 0.25], ["Ba", "8j", 0.204, 0.313, 0], ["Ca", "4b", 0.5, 0, 0.25], ["Si", "8j", 0.2225, 0.6131, 0]], "relaxed_in": "r²SCAN", "starting_structure": "a calculated one from the Alexandria database"}, "values": {"host_band_gap_eV": 0.34, "stable_charges": [2, 1, 0], "further_charges_may_be_stable": true, "transition_levels": [{"charges": "+2/+1", "above_valence_band_eV": 0.33, "below_conduction_band_eV": 0.01, "kind": "shallow donor"}, {"charges": "+1/0", "above_valence_band_eV": 0.34, "below_conduction_band_eV": 0.0, "kind": "shallow donor"}], "formation_energy_with_fermi_level_at_valence_band_top_eV": {"+2": 0.4, "+1": 0.73, "0": 1.07}, "formation_energy_with_fermi_level_in_mid_gap_eV": 0.74, "growth_for_these_energies": {"favours_the_defect": "most", "chemical_potentials_from_elements_at_0_K_eV": {"Ca": -0.26}, "in_equilibrium_with": ["the phases into which the crystal would decompose, in its place", "elemental Ba", "solid Ba₂Si from the Materials Project", "solid BaCaSi from the Materials Project"]}, "opposite_growth": {"chemical_potentials_from_elements_at_0_K_eV": {"Ca": -0.53}, "in_equilibrium_with": ["the phases into which the crystal would decompose, in its place", "solid Ba₂Si from the Materials Project", "solid BaCaSi from the Materials Project", "solid Ba₃Si₂ (structure by analogy)"], "adds_to_formation_energy_eV": 0.27}}, "ground_state": {"method": "r²SCAN", "program": "our DFT code", "energy_above_hull_meV_per_atom": 44, "magnetic_order": "none"}, "notes_on_the_results": {"notes": ["Charges from +2 to 0 were calculated, in a supercell of 48 atoms whose images lie 10.6 Å apart. There, at one mean-value k-point, away from Γ, VASP relaxed six defect structures with PBEsol, and then, with r²SCAN, the best at each charge that the defect held. A relaxation stops, often at its first step in the second functional, once it is predicted to gain under 4 meV more in the first or 8 meV in the second, and that gain is counted. One that runs out of steps may have up to 50 meV left. The size correction (after Kumagai and Oba) uses a static permittivity of 21 to 63 by axis, from our DFT code's perturbation theory with r²SCAN. That functional gives this crystal a direct gap of only 0.15 eV, so the permittivity is a rough one, from a coarse k-mesh that avoids the points of high symmetry.", "Aligned by the mean electrostatic potential, HSE06's valence-band top lies 0.18 eV below r²SCAN's, and its conduction-band bottom 0.03 eV above r²SCAN's, whose gap is 0.13 eV with the supercell's settings. Unless it is said below, a deep level stays put while those edges move, so its depth changes by that edge's shift.", "The level (+2/+1) is shallow: no deeper state of its electron was found by a search that began in PBEsol, and a hydrogen-like model with a calculated band mass of 0.19 free-electron masses binds it by under 0.01 eV. The level (+1/0) is shallow: no deeper state of its electron was found by a search that began in PBEsol, and a hydrogen-like model with a calculated band mass of 0.19 free-electron masses binds it by under 0.01 eV.", "At a charge of +2, it has 4 Si at 3.18 to 3.28 Å and 4 Ba at 3.33 to 3.37 Å.", "These energies put the crystal 44 meV per atom above its competing phases of other formulas, so it is taken as level with them, which narrows the chemical potentials' range or fixes them. From its element at 0 K, whatever else that would form, it costs 0.26 eV less.", "No run was made at a negative charge, since the search stops where PBEsol shows no level of the defect's own for more electrons, so such a state isn't ruled out.", "The remaining notes are on the crystal's structure and ground state.", "In r²SCAN, a gap as narrow as this crystal's is often half the real one, or less."], "on_the_method": {"known_error": "This sort of defect wasn't checked systematically, but donors' levels deeper than 0.1 eV were 0.4 eV from measured ones on average, and anion vacancies' 0.6 eV; formation energies were 0.5 eV off for Schottky and Frenkel pairs, nearly all in halides, and a like calculation of neutral oxygen vacancies was 0.8 eV off."}}, "run_times": {"this_property": ["Our DFT code, r²SCAN single point, 2 runs (12 atoms): 5 s (24 k-points) and 9 s (96 k-points) on 4 vCPUs (AMD EPYC).", "Our DFT code, HSE06 single point with band energies, 3 runs (12 atoms, 32 k-points): from 2.4 min to 3.3 min (both of those: bands at 4 k-points) on 16 vCPUs, summing to 8.3 min.", "Our DFT code, r²SCAN single point with band energies (12 atoms, 48 k-points, bands at 4 k-points): 17 s on 4 vCPUs (Intel Xeon).", "Our DFT code, r²SCAN DFPT permittivity and Born charges with their ground state (12 atoms, 16 k-points): 2.3 min on 16 vCPUs (AMD EPYC).", "Our DFT code, r²SCAN DFPT Γ-point phonons with their ground state (12 atoms, 16 k-points): 9.3 min on 16 vCPUs (Intel Xeon).", "pydefect, finite-size charge corrections, 6 runs: 2 to 3 s each on 4 vCPUs (AMD EPYC), summing to 14 s.", "Its runs, timed or not, include those on the perfect crystal, and any on an element, but not those behind its hull of competing phases."]}}